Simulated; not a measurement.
{"formula": "SrPu2Se4", "space_group": "Cmcm", "property": "orbital make-up of the electronic states", "method": {"name": "r²SCAN+rVV10, with Löwdin's projections of the states", "program": "our DFT code", "known_error": "In our tests on 61 crystals, our DFT code and VASP agreed within 0.05 eV on a centre and 1 point on a share nine times in ten, but another choice of orbitals often changes a share by 10 to 60% of itself, and typically moves a centre by 0.1 eV, or by 0.3 for an early metal's d and 0.7 for a metal's p."}, "notes": ["Our DFT code projects the states on free atoms' orbitals, made orthogonal by Löwdin's method, and our own script averages over energy, so counts and shares are approximate.", "A shell's centre is the mean energy of the middle 80% of its filled states, over all its element's atoms, and its marks are the means around their 10% and 90% points. Its count includes its share of the bonds, so a formally empty shell has one too.", "Energies are from the valence-band top, and states are counted down to −12 eV, or −17 for Pu 6d and Se 4p. A shell may have gaps between its marks, so its centre is a mean and needn't be a level. Weight in a distant band can pull a mark far out, and the centre too.", "In reality the 5f states of Pu are much changed by spin–orbit coupling and by correlation, which are left out, so their figures are only a rough guide.", "The shares of the highest filled and the lowest empty state are means over any states that are degenerate with them. Those within 0.3 eV can differ, since a flatter band nearby can outweigh that state.", "The rest of the states lies in shells that aren't named, such as most elements' outer s, or in no orbital, as between the atoms. Most metals' empty p shells aren't projected on, so their neighbours' counts and shares take in part of that weight.", "The empty d shell of Sr is projected on for the shares, and not for the counts.", "The d shells of Sr and Pu are wide enough to take in part of the neighbours' states, so their weight in the filled states can be too high.", "These states are calculated without spin–orbit coupling, which would split Se 4p, and could mix or swap the make-up of the band edges.", "The remaining notes are on the crystal's structure and ground state.", "A partly filled 5f shell has several states in r²SCAN, and a calculation can end in one that is up to 0.1 eV per atom above the lowest, with another gap and another ranking of the magnetic orders.", "r²SCAN puts the filled 5f levels of plutonium too high and the empty ones too low, so the real gap may be much wider than r²SCAN's.", "The ground state's two gaps alone don't show whether spin–orbit coupling has inverted the bands.", "With spin–orbit coupling a gap in r²SCAN+rVV10 is usually too narrow, unless the bands are inverted, so it needn't be nearer the real one than the gap without.", "r²SCAN+rVV10 can choose the wrong magnetic order, or give one to a crystal that really has none."], "caution": "The crystal's structure or ground state is in some doubt; see the notes after the results.", "structure": {"cell": {"a": 4.196, "b": 13.847, "c": 14.034}, "sites": [["Sr", "4c", 0, 0.1134, 0.25], ["Pu", "8f", 0, 0.3665, 0.0683], ["Se", "4a", 0, 0, 0], ["Se", "4c", 0, 0.4552, 0.25], ["Se", "8f", 0, 0.2707, 0.6177]], "relaxed_in": "r²SCAN+rVV10", "starting_structure": "a calculated one from the Alexandria database"}, "values": {"filled_shells": {"Pu 6d": {"electrons_per_atom": 2.0, "centre_eV": null, "lower_mark_eV": null, "upper_mark_eV": -1.6}, "Pu 5f": {"electrons_per_atom": 5.3, "centre_eV": -0.61, "lower_mark_eV": -1.9, "upper_mark_eV": -0.1}, "Se 4p": {"electrons_per_atom": 4.7, "centre_eV": -2.42, "lower_mark_eV": -3.7, "upper_mark_eV": -1.3}}, "shares_within_0.3_eV_of_the_valence_band_top_percent": {"Pu 5f": 93, "Se 4p": 5, "Pu 6d": 1, "the rest": 1}, "shares_within_0.3_eV_of_the_conduction_band_bottom_percent": {"Pu 5f": 88, "Pu 6d": 7, "Se 4p": 3, "Sr 4d": 1, "the rest": 1}, "shares_of_the_highest_filled_state_percent": {"Pu 5f": 83, "Se 4p": 15, "Pu 6d": 1, "the rest": 1}, "shares_of_the_lowest_empty_state_percent": {"Pu 6d": 60, "Pu 5f": 23, "Sr 4d": 7, "Se 4p": 6, "the rest": 3}, "other_spins_edge_below_the_valence_band_top_eV": 0.0, "other_spins_edge_above_the_conduction_band_bottom_eV": 0.18, "top_and_bottom_have_opposite_spins": false}, "ground_state": {"method": "r²SCAN+rVV10", "program": "our DFT code", "energy_above_hull_meV_per_atom": 49, "magnetic_order": "ferrimagnetic"}, "notes_on_the_results": {"notes": ["Part of Pu 6d lies far down, among the s bands, which pull its lower mark down to −12.5 eV, and can pull its centre too, which comes out at −4.27 eV, so neither is given as a value.", "The remaining notes are on the crystal's structure and ground state.", "The crystal lies 49 meV per atom above another structure of this formula, one built by analogy with a form of SrCe₂Se₄, in space group I-42d.", "The ground state's moments on plutonium are the spins alone, without the orbital moments that spin–orbit coupling brings. The real moments on plutonium, and their order, may be quite different, or they may vanish.", "A distortion to a lower symmetry shifts atoms by up to 0.01 Å, which is averaged out in the structure that is given."]}, "run_times": {"this_property": ["Our DFT code, r²SCAN+rVV10 single point with density of states, with its SCF unconverged, 2 runs (28 atoms, 60 k-points, 224-point k-mesh for the density of states, spin-polarised): 32 to 35 min each on 16 vCPUs (Intel Xeon).", "Our DFT code, r²SCAN+rVV10 single point with density of states, 2 runs (28 atoms, 60 k-points, 224-point k-mesh for the density of states, spin-polarised): 34 to 40 min each on 32 vCPUs (AMD EPYC).", "Together these used 57 vCPU-hours.", "Of these, the runs added for the analysis of the shells (methods run: r²SCAN+rVV10) used 26 vCPU-hours.", "Of these, the runs added for the analysis of the band edges (methods run: r²SCAN+rVV10) used 31 vCPU-hours.", "A calculation may also rest on runs that weren't added for it."]}}